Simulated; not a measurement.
{"series": "Ir(CH3C(O)CHC(CH2)O)(acac)2* → Ir(acac)2* + CH3C(O)CHC(CH2)O* (acac is acetylacetonate, C5H7O2), on the clean faces of conductors", "what_changes": "the face", "about": "These values are gathered from the members' own records, and the series may have further members that aren't given here. A pair of members is compared in the methods that have both. The methods disagree on it if two put it in opposite orders, each by more than any stated margin, and it's otherwise too close to tell if one is within that margin. Signs are counted likewise. A percentage is null where the mean size is within the margin. Agreement between methods doesn't show that they're right.", "quantities": [{"quantity": "the reaction's energy, in eV", "methods_and_checks": ["Plane-wave PAW DFT. rev-vdW-DF2 made the structures and vibrations, from starts that learned potentials proposed, and r²SCAN+rVV10, optB88-vdW and RPBE are single points on those structures. optB88-vdW is close kin to rev-vdW-DF2, so their agreement shows little, and RPBE has no dispersion, so it binds large fragments too weakly. A star marks what is adsorbed. Each fragment is alone in its cell on a clean face, where a film that grows is crowded and rough. Energies are electronic, with no zero-point energy unless they say so. Against 9 binding energies of H, O and small molecules on Ru, Rh and Ir, derived from measurements, the mean absolute error was 0.33 eV (29% of the mean size) in rev-vdW-DF2, 0.49 (43%) in r²SCAN+rVV10, 0.33 (29%) in optB88-vdW and 0.29 (25%) in RPBE. In rev-vdW-DF2, all of them were too strong. RPBE's error is mostly that of NH₃ and two alkanes, which it binds too weakly or not at all. In rev-vdW-DF2, 7 differences between them of over 0.2 eV (0.61 on average) were 25% off, and 100% had the right sign. So rev-vdW-DF2 missed our pass mark (0.2 eV and 25%, with differences under 50% off and 85% right in sign). Trends between faces are barely tested. No measured case had a halogen, a precursor or a large ligand, or was on Mo or a compound. In all 26 whole reactions that were checked against tabulated enthalpies (of metal halides, carbonyls and RuO₄), all four methods put the way from the gaseous precursor to the film too far uphill, by a mean 1.6 to 1.9 eV a molecule (47% to 57% of the mean size). Their spread doesn't show this error, and how it's shared among the steps is unknown."], "members": [{"member": "Ir(100)", "rev-vdW-DF2": -0.87, "r²SCAN+rVV10": -0.88, "optB88-vdW": -0.75, "RPBE": -1.02}, {"member": "IrAl(110)", "rev-vdW-DF2": -1.11, "r²SCAN+rVV10": -1.0, "optB88-vdW": -1.16, "RPBE": -1.51}, {"member": "IrSi(011)", "rev-vdW-DF2": -1.71, "r²SCAN+rVV10": -2.0, "optB88-vdW": -1.37, "RPBE": -1.48}], "agreement": {"margin": 0.05, "all methods but RPBE": {"on_each_member's_sign": {"agree": 3, "disagree": 0}, "on_each_pair's_order": {"agree": 3, "disagree": 0}}, "all methods": {"on_each_member's_sign": {"agree": 3, "disagree": 0}, "on_each_pair's_order": {"agree": 2, "disagree": 0, "too_close_to_tell": 1}}, "r²SCAN+rVV10 against rev-vdW-DF2": {"on_each_member's_sign": {"agree": 3, "disagree": 0}, "on_each_pair's_order": {"agree": 3, "disagree": 0}, "mean_difference": -0.0633, "mean_absolute_difference_as_percent_of_the_mean_size": 11.1, "mean_absolute_difference_in_changes_between_members_as_percent_of_their_mean_size": 47.6}, "optB88-vdW against rev-vdW-DF2": {"on_each_member's_sign": {"agree": 3, "disagree": 0}, "on_each_pair's_order": {"agree": 3, "disagree": 0}, "mean_difference": 0.137, "mean_absolute_difference_as_percent_of_the_mean_size": 13.8, "mean_absolute_difference_in_changes_between_members_as_percent_of_their_mean_size": 46.4}, "RPBE against rev-vdW-DF2": {"on_each_member's_sign": {"agree": 3, "disagree": 0}, "on_each_pair's_order": {"agree": 2, "disagree": 0, "too_close_to_tell": 1}, "mean_difference": -0.107, "mean_absolute_difference_as_percent_of_the_mean_size": 21.1, "mean_absolute_difference_in_changes_between_members_as_percent_of_their_mean_size": 75.0}}}, {"quantity": "the barrier, as the rise from the reactants to the highest of them, the top and the products, in eV", "methods_and_checks": ["Plane-wave PAW DFT. rev-vdW-DF2 made the structures and vibrations, from starts that learned potentials proposed, and r²SCAN+rVV10, optB88-vdW and RPBE are single points on those structures. optB88-vdW is close kin to rev-vdW-DF2, so their agreement shows little, and RPBE has no dispersion, so it binds large fragments too weakly. A star marks what is adsorbed. Each fragment is alone in its cell on a clean face, where a film that grows is crowded and rough. Energies are electronic, with no zero-point energy unless they say so. Against 15 barriers of small molecules on Ru, Rh, Ir and NiAl, derived from measurements (three are those of functionals that match molecular beams, one of them RPBE), the mean absolute error was 0.41 eV (46% of the mean size) in rev-vdW-DF2, 0.50 (55%) in r²SCAN+rVV10, 0.35 (39%) in optB88-vdW and 0.16 (18%) in RPBE. On average rev-vdW-DF2 put the 7 from the gas 0.56 eV (77%) too low, the 5 splittings on the surface 0.29 eV (31%) too low and the 3 recombinations 0.28 eV (22%) too high. In rev-vdW-DF2, 29 differences between them of over 0.2 eV (0.87 on average) were 58% off, and 86% had the right sign. So rev-vdW-DF2 missed our pass mark (0.2 eV and 25%, with differences under 50% off and 85% right in sign). RPBE met it. Trends between faces are barely tested. No measured case had a halogen, a precursor or a large ligand, or was on Mo or a silicide. In all 26 whole reactions that were checked against tabulated enthalpies (of metal halides, carbonyls and RuO₄), all four methods put the way from the gaseous precursor to the film too far uphill, by a mean 1.6 to 1.9 eV a molecule (47% to 57% of the mean size). Their spread doesn't show this error, and how it's shared among the steps is unknown."], "members": [{"member": "Ir(100)", "rev-vdW-DF2": 1.13, "r²SCAN+rVV10": 1.3, "optB88-vdW": 1.12, "RPBE": 0.52}, {"member": "IrAl(110)", "note": "On the lowest proposed path DFT couldn't converge this step's saddle, so the barrier is only an estimate, which may be too high or too low. ", "rev-vdW-DF2": 0.5, "r²SCAN+rVV10": 0.65, "optB88-vdW": 0.28, "RPBE": 0.0}, {"member": "IrSi(011)", "rev-vdW-DF2": 0.86, "r²SCAN+rVV10": 0.98, "optB88-vdW": 0.85, "RPBE": 0.8}], "agreement": {"margin": 0.05, "all methods but RPBE": {"on_each_member's_sign": {"agree": 3, "disagree": 0}, "on_each_pair's_order": {"agree": 3, "disagree": 0}}, "all methods": {"on_each_member's_sign": {"agree": 2, "disagree": 0, "too_close_to_tell": 1}, "on_each_pair's_order": {"agree": 2, "disagree": 1}}, "r²SCAN+rVV10 against rev-vdW-DF2": {"on_each_member's_sign": {"agree": 3, "disagree": 0}, "on_each_pair's_order": {"agree": 3, "disagree": 0}, "mean_difference": 0.147, "mean_absolute_difference_as_percent_of_the_mean_size": 17.7, "mean_absolute_difference_in_changes_between_members_as_percent_of_their_mean_size": 7.9}, "optB88-vdW against rev-vdW-DF2": {"on_each_member's_sign": {"agree": 3, "disagree": 0}, "on_each_pair's_order": {"agree": 3, "disagree": 0}, "mean_difference": -0.08, "mean_absolute_difference_as_percent_of_the_mean_size": 9.6, "mean_absolute_difference_in_changes_between_members_as_percent_of_their_mean_size": 33.3}, "RPBE against rev-vdW-DF2": {"on_each_member's_sign": {"agree": 2, "disagree": 0, "too_close_to_tell": 1}, "on_each_pair's_order": {"agree": 2, "disagree": 1}, "mean_difference": -0.39, "mean_absolute_difference_as_percent_of_the_mean_size": 47.0, "mean_absolute_difference_in_changes_between_members_as_percent_of_their_mean_size": 87.3}}}]}